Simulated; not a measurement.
{"formula": "CaAu3Ge", "space_group": "P4/nmm", "property": "Bader charges", "method": {"name": "r²SCAN, with Bader's analysis of the density", "program": "our DFT code", "known_error": "In our tests on over 100 crystals, our DFT code's and VASP's mean charges of an element differed by 0.01 e in the median, and by about 0.3 e at most, in perchlorates, where our DFT code's match a calculation with all the electrons."}, "notes": ["Sites are numbered by element in the order of the structure's list, and are given only where an element's atoms differ by 0.05 e or more.", "A Bader charge is not an oxidation state: in a salt it's usually smaller, and in an alloy it also counts how the atoms share the space.", "Our own script averages the atoms' charges, and gives any maximum of the density on a bond between two like atoms of a non-metal or metalloid to those atoms.", "Electrons between the atoms, as in an electride, count as an atom's unless the density has a maximum there.", "The values leave out spin–orbit coupling."], "caution": "The crystal's structure or ground state is in some doubt; see the notes after the results.", "structure": {"origin_choice": 2, "cell": {"a": 6.056, "c": 5.715}, "sites": [["Ca", "2a", 0.75, 0.25, 0], ["Au", "2c", 0.25, 0.25, 0.1725], ["Au", "4e", 0, 0, 0.5], ["Ge", "2c", 0.25, 0.25, 0.7466]], "relaxed_in": "r²SCAN", "starting_structure": "a calculated one, made by putting other elements into a structure from the Materials Project or the Crystallography Open Database and relaxing it with the learned potential PET-OMat"}, "values": {"mean_charges_e": {"Ca": 1.51, "Au": -0.56, "Ge": 0.18}, "charges_of_unlike_sites_e": {"Au1": -0.75, "Au2": -0.47}, "mean_basin_volumes_Å3": {"Ca": 14.5, "Au": 24.2, "Ge": 17.8}}, "ground_state": {"method": "r²SCAN", "program": "our DFT code", "energy_above_hull_meV_per_atom": 26, "magnetic_order": "none"}, "notes_on_the_results": {"notes": ["The remaining notes are on the crystal's structure and ground state.", "Learned potentials relaxed some other structures of this formula and put them higher, and DFT didn't calculate them, so one may still be lower."]}, "run_times": {"this_property": ["Our DFT code, r²SCAN single point with Bader charges (10 atoms, 384 k-points): 36 s on 4 vCPUs (AMD EPYC)."]}}